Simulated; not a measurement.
{"formula": "Ni2CoO2(BO3)", "space_group": "Pbam", "property": "relaxed structure and formation energy", "method": {"name": "r²SCAN+U (U = 2.4 eV on Ni and 2.3 eV on Co)", "program": "dft", "known_error": "On oxides and halides with a U in our tests, it missed measured formation enthalpies by 0.03 eV per atom and volumes by 1% on average. Its competing phases and elements may have used any of our builds. Put on one zero, their energies agreed within 0.13 meV per atom in nine of ten, but about one magnetic run in fifty ended in another state."}, "notes": ["A learned potential took the relaxation's first steps, and DFT finished it. No distortion of lower symmetry was looked for, except any that an order of spins or orbitals brings, so the crystal may be unstable against one.", "The hull is built from a list of measured and predicted phases of these elements, in the same method. Most of those were relaxed by a learned potential and then loosely by DFT, which in a few left the potential's cell as it was.", "The energies of the metals with a U, and of O₂, F₂ and Cl₂, each have a shift that is fitted to measured formation enthalpies.", "A label such as Ni1 counts that element's sites, in the structure's order.", "The formation energy is relative to Ni's fitted energy, Co's fitted energy, α-rhombohedral B and O₂'s fitted energy.", "Our list of phases has no other structure of this formula, so none was compared.", "In our tests on oxides of divalent Mn or Ni, the gap in r²SCAN with a U was mostly too narrow, by up to 1.8 eV.", "r²SCAN+U can choose the wrong magnetic order, or give one to a crystal that really has none."], "values": {"formation_energy_eV_per_atom": -1.663, "energy_above_hull_meV_per_atom": 0, "band_gap_eV": 1.98, "gap_is_direct": true, "least_direct_gap_eV": 1.98, "density_g_per_cm3": 5.51, "volume_Å3_per_atom": 8.94, "magnetic_order": "ferrimagnetic", "kind_of_order_is_decided_in_this_method": true, "net_moment_μB_per_formula_unit": 2.0, "dimensions_of_bonding": 3, "is_polar": false, "nearest_neighbours_Å": {"B–O": 1.36, "Co–O": 1.91, "Ni–O": 1.96}, "neighbours": {"Ni1, Ni2 and Ni3": "6 O at 1.96 to 2.10 Å [NiO₆ octahedron, angles 80 to 100°]", "Co": "6 O at 1.91 to 2.00 Å [CoO₆ octahedron, angles 82 to 100°]", "B": "3 O (1 at 1.36, 1 at 1.38 and 1 at 1.39 Å)", "O1": "2 Co at 1.91 Å and 2 Ni at 1.96 and 2.00 Å", "O2": "2 Co at 1.96 Å and 3 Ni (1 at 2.02 and 2 at 2.08 Å)", "O3": "1 B at 1.36 Å and 3 Ni (1 at 2.00 and 2 at 2.08 Å)", "O4 and O5": "1 B at 1.38 to 1.39 Å, 1 Co at 1.98 to 2.00 Å and 2 Ni at 2.10 Å"}, "shortest_distances_of_other_pairs_Å": {"Ni–Co": 2.73, "Ni–Ni": 2.93, "Co–Co": 2.93}, "lowest_mixture_of_other_formulas": [{"formula": "Ni3(BO3)2", "space_group": "Pnnm", "share_of_atoms": 0.407, "formation_energy_eV_per_atom": -1.901, "structure_is_from": "the Materials Project"}, {"formula": "Ni3O2(BO3)", "space_group": "P2/m", "share_of_atoms": 0.333, "formation_energy_eV_per_atom": -1.608, "structure_is_by_analogy": true}, {"formula": "Co3O4", "space_group": "Fd-3m", "share_of_atoms": 0.259, "formation_energy_eV_per_atom": -1.309, "structure_is_from": "the Materials Project"}], "energy_above_that_mixture_meV_per_atom": -13}, "structure": {"cell": {"a": 9.183, "b": 11.96, "c": 2.932}, "sites": [["Ni", "2a", 0, 0, 0], ["Ni", "2d", 0, 0.5, 0.5], ["Ni", "4g", 0.0031, 0.2795, 0], ["Co", "4h", 0.2412, 0.8876, 0.5], ["B", "4h", 0.233, 0.1391, 0.5], ["O", "4g", 0.1136, 0.8573, 0], ["O", "4g", 0.1239, 0.4212, 0], ["O", "4h", 0.1185, 0.6404, 0.5], ["O", "4h", 0.1552, 0.0397, 0.5], ["O", "4h", 0.1586, 0.2392, 0.5]], "relaxed_in": "r²SCAN+U (U = 2.4 eV on Ni and 2.3 eV on Co)", "before_relaxation": {"source": "a guess, made by putting other elements into another crystal's structure, and relaxing or resizing it with learned potentials", "space_group": "Pbam", "cell": {"a": 9.156, "b": 11.86, "c": 2.931}, "sites": [["Ni", "2a", 0, 0, 0], ["Ni", "2d", 0, 0.5, 0.5], ["Ni", "4g", 0.0011, 0.2791, 0], ["Co", "4h", 0.2428, 0.8874, 0.5], ["B", "4h", 0.2315, 0.1392, 0.5], ["O", "4g", 0.1153, 0.857, 0], ["O", "4g", 0.121, 0.4221, 0], ["O", "4h", 0.1193, 0.6413, 0.5], ["O", "4h", 0.1541, 0.0387, 0.5], ["O", "4h", 0.1557, 0.2398, 0.5]]}}, "notes_on_the_results": {"notes": ["Through its 6 O, Ni1 shares edges with 2 Ni and 4 Co, and corners with 2 Ni (Ni–O–Ni 115°) and 4 B. Through its 6 O, Ni2 shares edges with 6 Ni and 2 Co, and corners with 4 Co and 2 B. Through its 6 O, Ni3 shares edges with 4 Ni and 2 Co, and corners with 1 Ni (Ni–O–Ni 115°), 2 Co and 4 B. Through its 6 O, Co shares edges with 5 Ni and 2 Co, and corners with 4 Ni and 2 B. Through its 3 O, B shares corners with 7 Ni and 2 Co.", "The relaxed crystal is itself among the listed phases, one built by analogy with a form of Ni₂FeBO₅.", "Occupations of the d shells' natural orbitals, out of 1 for each spin, with U = 2.3 eV on Co and 2.4 eV on Ni: Ni1, majority 1.00 × 4, 0.99 and minority 1.00, 0.99 × 2, 0.17, 0.12; Ni2, majority 1.00 × 3, 0.99 × 2 and minority 1.00 × 3, 0.16, 0.14; Ni3, majority 1.00 × 4, 0.99 and minority 1.00, 0.99 × 2, 0.17, 0.12; Co, majority 1.00 × 2, 0.99, 0.37, 0.29 and minority 1.00 × 2, 0.99, 0.32, 0.25.", "The band gap is direct, at Γ. Both edges of the gap belong to the majority spin."]}, "run_times": {"relaxation_and_ground_state": ["The learned potential PET-OMat, first guess at the structure, which DFT may not use (36 atoms): 11 s on 4 vCPUs (AMD EPYC).", "r²SCAN+U single point, 14 runs (36 atoms): from 17 s (24 k-points, light settings) to 62 s (32 k-points, spin-polarised) on 4 vCPUs (AMD EPYC), summing to 9.5 min.", "r²SCAN+U single point, 51 runs (spin-polarised): from 7 s (36 atoms, 24 k-points, light settings) to 4.3 min (72 atoms, 60 k-points) on 16 vCPUs, summing to 22 min.", "r²SCAN+U search for the lowest filling of the orbitals, 2 runs (36 atoms, 10 k-points, spin-polarised, light settings): 9.5 to 19 min each on 4 vCPUs (AMD EPYC).", "r²SCAN+U relaxation, 2 runs (spin-polarised): 33 s (36 atoms, 32 k-points, 6 steps) and 4.9 min (72 atoms, 16 k-points, 10 steps) on 16 vCPUs (AMD EPYC).", "r²SCAN+U single point with band energies, 2 runs (36 atoms, 120 k-points, spin-polarised): 32 s (bands at 4 k-points) and 49 s (bands at 66 k-points) on 16 vCPUs (AMD EPYC).", "Together these used 10 vCPU-hours."]}}